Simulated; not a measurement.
{"subject": "Segregation of N as an interstitial to the coincidence interface of tetragonal MoSi2(110) with N-terminated TiN(111)", "series": ["Guests as interstitials at the coincidence interface of tetragonal MoSi2(110) with N-terminated TiN(111), in which the guest changes", "N as an interstitial at the interfaces of MoSi2 (C11b), in which the other material or the faces that meet changes"], "method": "Plane-wave PAW r²SCAN, at a cutoff of 510 eV, with no spin–orbit coupling, zero-point energy or entropy. The periodic cell has 141 sites and one guest for every 0.71 nm² of the interface, 9.0 Å from its images. Its size is fixed, and its second interface, whose atoms are held, is 14.2 Å away across the MoSi2. The learned potential PET-MAD proposed forms at the interface from 66 starts. r²SCAN relaxed 7 of those forms, mostly the likeliest to be lowest. The perfect crystal, in a cell of 81 sites, was searched likewise. The potential also started the guest on the host's sites, with that atom pushed into a hole or onto the face, and in further holes. Forms that DFT found lower from those are included. Throughout, the perfect crystal included, the guest is an added atom. It may prefer another sort of site, which isn't compared here. A guest beside a vacancy wasn't tried, and a large one may lie lower there. Nor was it tried on the sites of the TiN or inside that, where it may lie lower. Relaxations ran to 0.015 eV/Å, looser than the program's default, on 6 k-points with a Gaussian smearing of 0.25 eV. Each energy is a single point on 35 k-points, at a smearing of 0.15 eV, with a search for lower electronic states, extrapolated to no smearing. In those the program solves a few k-points and interpolates to the rest, which isn't its default, and the search's trials take a coarser mesh. The other cells' meshes are about as dense. The other methods are such single points on r²SCAN's lowest structures, scaled to their own volume of MoSi2: PBEsol (480 eV, lengths × 0.9978) and RPBE (480 eV, lengths × 1.0101). Neighbours are an element's atoms up to 1.25 times as far as its nearest. A segregation energy is a form's energy less that of the guest's lowest form in the perfect crystal, so a negative one means that the interface binds it. The perfect crystal's lowest form was also relaxed in r²SCAN in a cell of 432 sites. That changes its lowest energy by -0.02 eV in r²SCAN, -0.02 eV in PBEsol and -0.03 eV in RPBE, and the segregation energies count from there. Whether the guest would dissolve or precipitate isn't tested.", "known_errors": "In our tests on 6 cases at interfaces, twice the area moved the lowest segregation energy by 0.04 eV on average (8% of the mean size, and at most 0.11 eV), and the change in the work of separation by 0.07 eV on average (8% of the mean size, and at most 0.18 eV). Harder searches on other potentials found a form over 0.05 eV lower, in the bulk or at the interface, in none of 20 random cases, and on the faces in 4 of 20. None of those tests had a compound wire or SiO2. An added guest in a conducting compound has many forms. In MoSi2 and WSi2 a defect's energy can converge slowly with the cell's size. So a weak binding's sign may differ at a lower coverage. ", "lab_check": "Too few measurements could be compared to pass or fail our segregation energies at interfaces. Against the only one, a loosely measured enthalpy at Al's interface with Al₂O₃, r²SCAN bound the guest too weakly, by 57% of the measured size.", "clean_interface": {"method": "r²SCAN", "surface_cells_of_wire_and_partner": [4, 9], "angle_between_their_shortest_lattice_vectors_deg": 0.1, "wire_strain_percent": 0, "partner_principal_strains_percent": [0.9, 0.6], "wire_thickness_A": 14.2, "partner_thickness_A": 9.4, "wire_atoms_in_a_full_layer": 12, "wire_atoms_added_at_the_interface": 6, "wires_outer_layers": [{"atoms": 6, "spacing_from_the_partners_first_layer_A": 0.97}, {"atoms": 12, "spacing_from_the_partners_first_layer_A": 3.25}], "pairs_across_the_interface": {"Mo-N": {"shortest_A": 2.11, "within_2.7_A": {"pairs_per_nm2": 8.5, "mean_A": 2.15}}, "Mo-Ti": {"shortest_A": 2.66, "within_3.77_A": {"pairs_per_nm2": 8.5, "mean_A": 2.81}}, "Si-N": {"shortest_A": 1.81, "within_2.18_A": {"pairs_per_nm2": 16.9, "mean_A": 1.86}}, "Si-Ti": {"shortest_A": 2.41, "within_3.25_A": {"pairs_per_nm2": 14.1, "mean_A": 2.8}}}, "work_of_separation_J_m2": 3.15, "parted_face": "The faces keep the interface's own arrangement or number of atoms, so they aren't both perfect.", "work_of_adhesion_against_a_perfect_face_J_m2": 2.27, "work_of_parting_one_layer_within_the_wire_J_m2": 4.23, "found_by": "learned potentials' searches over translations and the number of the wire's formula units, with the lowest forms relaxed in r²SCAN. The orientation and termination were chosen, and the interface was kept sharp."}, "in_the_perfect_crystal": [{"form": "interstitial", "r²SCAN": {"nearest_site_of_the_clean_cell_A": 1.64, "guest_to_neighbours_A": {"Si": [1.75, 1.75], "Mo": [2.05, 2.05]}, "guest_Voronoi_volume_A3": 8.5, "largest_move_of_the_host_A": 0.2, "guest_Bader_charge_e": -2.16}}, {"form": "interstitial", "r²SCAN": {"nearest_site_of_the_clean_cell_A": 1.41, "guest_to_neighbours_A": {"Si": [1.72, 1.72], "Mo": [1.97, 2.35, 2.35]}, "guest_Voronoi_volume_A3": 9.6, "largest_move_of_the_host_A": 0.39, "guest_Bader_charge_e": -2.12, "above_the_lowest_eV": 0.49}}], "at_the_interface": [{"form": "interstitial, 1.2 Å from the plane", "such_places_per_nm2": 2.82, "r²SCAN": {"nearest_site_of_the_clean_cell_A": 1.52, "guest_to_neighbours_A": {"Si": [1.73, 1.73]}, "guest_Voronoi_volume_A3": 12.3, "largest_move_of_the_host_A": 0.23, "guest_Bader_charge_e": -2.06, "segregation_energy_eV": -3.41}}, {"form": "interstitial, 0.6 Å from the plane", "such_places_per_nm2": 2.82, "r²SCAN": {"nearest_site_of_the_clean_cell_A": 1.86, "guest_to_neighbours_A": {"Si": [1.76, 1.79], "Mo": [2.12, 2.13]}, "guest_Voronoi_volume_A3": 9.9, "largest_move_of_the_host_A": 0.23, "guest_Bader_charge_e": -2.01, "segregation_energy_eV": -3.18}}, {"form": "interstitial, 1.2 Å from the plane", "such_places_per_nm2": 2.82, "r²SCAN": {"nearest_site_of_the_clean_cell_A": 1.43, "guest_to_neighbours_A": {"Si": [1.75, 1.77], "Mo": [2.25, 2.33, 2.51]}, "guest_Voronoi_volume_A3": 11.4, "largest_move_of_the_host_A": 0.61, "guest_Bader_charge_e": -2.05, "segregation_energy_eV": -3.16}}, {"form": "interstitial, 0.7 Å from the plane", "such_places_per_nm2": 2.82, "r²SCAN": {"nearest_site_of_the_clean_cell_A": 1.84, "guest_to_neighbours_A": {"Si": [1.77, 1.79], "Mo": [2.11, 2.13]}, "guest_Voronoi_volume_A3": 9.9, "largest_move_of_the_host_A": 0.3, "guest_Bader_charge_e": -1.98, "segregation_energy_eV": -3.12}}, {"form": "interstitial, 1.0 Å from the plane", "such_places_per_nm2": 2.82, "r²SCAN": {"nearest_site_of_the_clean_cell_A": 1.72, "guest_to_neighbours_A": {"Si": [1.77, 1.8, 1.81], "Mo": [2.19]}, "guest_Voronoi_volume_A3": 10.6, "largest_move_of_the_host_A": 0.56, "guest_Bader_charge_e": -2.26, "segregation_energy_eV": -3.02}}, {"form": "interstitial, 0.8 Å from the plane", "such_places_per_nm2": 2.82, "r²SCAN": {"nearest_site_of_the_clean_cell_A": 1.67, "guest_to_neighbours_A": {"Si": [1.77, 1.78, 2.0], "Mo": [2.3, 2.43]}, "guest_Voronoi_volume_A3": 10.2, "largest_move_of_the_host_A": 0.49, "guest_Bader_charge_e": -2.12, "segregation_energy_eV": -2.87}}], "lowest_form": {"segregation_energy_eV": {"r²SCAN": -3.41, "PBEsol": -2.87, "RPBE": -2.91}, "agreement": "The methods agree on the sign. In r²SCAN, PBEsol and RPBE the interface binds the guest. They span 0.54 eV, or 16% of the largest."}, "cohesion": {"method": "The cell is parted between its two materials by 13 Å of vacuum, with a dipole correction, and relaxed. The change in the work of separation is the guest's energy on the faces less that in its lowest form at the interface (Rice and Wang's measure), so a positive one strengthens it and a negative one embrittles it. This is ideal brittle parting, with no plasticity, and it matters only as far as the guest gathers there. r²SCAN relaxed 6 of the potential's forms on the faces. The two materials stay joined at the cell's second interface.", "lab_check": "This sort missed its lab check, of the sign of a guest's effect on adhesion. With the guest in the lowest form that counted on either face, r²SCAN (in some cases r²SCAN+rVV10) had the right sign in 12 of 13 cases where it lowers a measured adhesion, and in 6 of 11 where it raises one (3 of 11 before we found values on oxides' faces unsound, and stopped counting them). With the guest kept on the wire's face those were 9 of 13 and 9 of 11. Most of the measurements are loose, and a bare face can be far more reactive than a real one.", "doubts": ["Some of these results are doubtful; see the notes after them."], "with_the_guest_on_the_face_of_the_wire": {"form": "added, 0.3 Å beneath the outermost plane of the face of MoSi2, though open to the vacuum, near a site of Si, whose atom it has pushed out", "r²SCAN": {"site_without_the_guest": {"neighbours": "3 Mo at a mean 2.48 Å and 7 Si at a mean 3.59 Å"}, "guest_to_the_pushed_atom_A": 3.64, "guest_off_that_site_A": 0.61, "guest_to_neighbours_A": {"Mo": [1.92, 2.0, 2.06]}, "largest_move_of_the_host_but_for_the_pushed_atom_A": 0.29, "guest_Bader_charge_e": -1.2, "change_in_work_function_eV": 0.03, "segregation_energy_eV": -4.75}, "change_in_work_of_separation_eV_per_guest": {"r²SCAN": -1.34, "PBEsol": -1.8, "RPBE": -1.68}, "at_this_coverage": {"r²SCAN": {"J_m2": -0.3, "percent_of_the_clean_work": -9.6}}, "agreement": "The methods agree on the sign. In r²SCAN, PBEsol and RPBE it lowers the work of separation of the interface. They span 0.46 eV, or 26% of the largest."}, "with_the_guest_on_the_face_of_the_other_material": {"form": "added, 2.2 Å beyond the outermost plane of the face of TiN", "r²SCAN": {"guest_to_neighbours_A": {"N": [1.09]}, "largest_move_of_the_host_A": 1.14, "guest_Bader_charge_e": 0.16, "change_in_work_function_eV": -0.98, "segregation_energy_eV": -2.43}, "change_in_work_of_separation_eV_per_guest": {"r²SCAN": 0.98, "PBEsol": 0.37, "RPBE": 0.06}, "at_this_coverage": {"r²SCAN": {"J_m2": 0.22, "percent_of_the_clean_work": 7.0}}, "agreement": "The methods agree on the sign. In r²SCAN, PBEsol and RPBE it raises the work of this parting, which isn't the easiest. They span 0.92 eV, or 94% of the largest."}, "notes_on_the_results": {"doubts": ["The host's moves on the faces count from a stored cell, which moves by up to 1.1 Å with no guest.", "In r²SCAN, PBEsol and RPBE, on the faces, the cell without the guest is magnetic, and the guest can change its moments.", "So its faces are metastable, and the value of a guest that disturbs them is unsure by up to about 0.3 eV."]}}, "structure": {"about": "The lowest form at the interface, relaxed in r²SCAN, in Å, from the guest outwards. The interface is normal to z.", "cell": [[9.035, 0.0, 0.0], [4.496, 7.837, 0.0], [1.022, 0.592, 23.645]], "atoms": "N 0.00 0.00 0.00; Si 0.04 -1.47 -0.91; Si -0.12 1.52 -0.83; Mo 2.27 -0.08 -0.85; Mo -2.25 0.04 -0.96; Si -2.36 0.03 1.51; Si 2.20 -0.93 1.54; N -1.06 0.75 2.59; N 0.83 -1.89 2.34; N 2.12 0.60 2.48; Si 1.14 -0.65 -3.08; Si -1.14 0.67 -3.10; Si 2.20 2.60 -0.65; Si -2.33 -2.47 -0.76; Si 2.27 -2.62 -0.89; Si -2.33 2.60 -0.82; Ti 0.52 -0.02 3.59; Mo 1.12 1.97 -3.03; N -2.38 -1.65 2.44; Mo -1.14 -1.97 -3.07; Si 0.70 -3.53 1.53; Mo 0.01 -3.93 -0.79; Mo 3.51 1.74 1.37; N 0.45 3.51 2.51; Ti -0.91 2.45 3.62; Mo -2.37 -3.66 1.40; N -3.80 0.77 2.45; Si 3.37 0.65 -3.04; Ti -0.93 -2.61 3.66; Ti -2.42 -0.09 3.91; Si 1.09 -3.29 -3.07; Si -1.15 3.28 -3.07; Si -3.40 -0.64 -3.11; Si -4.53 -1.27 -0.90; Si 4.58 1.20 -0.78; Ti 2.11 2.54 3.51; N -2.36 3.62 2.34; Mo -3.43 1.97 -3.08; N -0.86 -0.95 4.92; N 0.61 1.67 4.81; Ti 2.15 -2.67 3.85; Ti 3.72 -0.02 3.67; N 2.13 -0.94 4.89; Si -0.03 -1.31 -5.33; Si 0.00 1.32 -5.34; Si 3.35 3.27 -3.03; Si -3.40 -3.26 -3.05; N -2.40 1.71 4.93; N 3.84 3.53 2.48; Mo 2.24 0.01 -5.33; Mo -2.27 0.00 -5.33; Ti -3.80 -2.60 3.65; Mo -4.58 -3.83 -0.83; N 0.64 -3.54 4.90; Ti -0.91 0.80 6.13; N 3.62 1.68 4.85; N -5.51 -1.89 2.39; Si 2.22 2.61 -5.33; Si 2.25 -2.61 -5.34; Si -2.26 -2.61 -5.34; Si -2.30 2.61 -5.34; N -3.93 -0.95 4.95; Ti 0.62 -1.81 6.12; Ti 2.10 0.80 6.05; N -2.38 -3.55 4.84; Si -5.33 -3.54 1.53; Mo -0.02 -3.92 -5.33; Mo -5.66 -1.96 -3.10; Ti -2.39 -1.79 6.13; Ti 5.17 2.48 3.70; Ti 0.59 3.41 6.05; Si 4.50 1.32 -5.33; Si -4.54 -1.31 -5.34; Ti 3.66 -1.79 6.11; N 0.63 -0.05 7.32; Si -1.15 0.66 -7.58; Si 1.13 -0.63 -7.62; N -2.39 -0.06 7.38; N -0.87 2.55 7.32; Ti 3.63 3.43 6.04; N -0.88 -2.69 7.32; Mo -1.15 -1.95 -7.58; Mo 1.11 1.96 -7.61; N 2.10 2.54 7.30; Mo -4.52 -3.92 -5.33; Ti 5.14 0.81 6.14; N 2.13 -2.68 7.34; N -5.39 -3.54 4.90; N 3.61 -0.05 7.31; Si -3.38 -0.64 -7.58; Si 3.35 0.66 -7.61; Si 1.09 -3.28 -7.59; Si -1.13 3.27 -7.62; Mo -3.41 1.96 -7.58; N -3.89 -2.70 7.31; Ti -0.87 -0.94 8.62; Ti 0.61 1.68 8.57; Ti 2.12 -0.97 8.55; Si 3.36 3.27 -7.60; Si -3.41 -3.28 -7.61; Ti -2.40 1.70 8.62; N 5.11 2.55 7.32; Ti 0.63 -3.55 8.57; Ti 3.61 1.68 8.53; Ti -3.92 -0.95 8.63; Ti -2.39 -3.56 8.53; Ti 6.63 3.42 6.13; Mo -5.66 -1.96 -7.58; N -0.81 0.86 9.69; N 0.62 -1.79 9.59; Si -0.03 -1.30 -9.86; Si 0.01 1.33 -9.92; N 2.13 0.81 9.74; Mo -2.26 0.02 -9.81; N -2.39 -1.93 9.60; Mo 2.23 0.01 -9.88; N 0.61 3.43 9.74; Si 2.27 -2.60 -9.81; N 3.66 -1.79 9.59; Si -2.29 2.61 -9.86; Si -2.25 -2.63 -9.86; Si 2.20 2.59 -9.97; Mo -0.03 -3.92 -9.81; Ti -5.43 -3.54 8.55; Si -4.56 -1.32 -9.77; N 5.02 0.87 9.60; N 3.62 3.42 9.69; Si 4.49 1.34 -9.86; Si -0.23 1.19 11.41; Mo -4.52 -3.93 -9.88; Si 2.13 -0.02 11.41; Mo 2.14 2.56 11.22; Mo -0.06 -1.40 11.63; Si -2.36 -2.48 11.34; Si -0.11 3.84 11.41; N 6.64 3.41 9.59; Mo -2.39 2.63 11.63; Si 2.17 -2.65 11.77; Si 4.56 1.17 11.34; Si -3.45 -0.67 -11.80; Mo -4.68 -1.39 11.63; Si 4.32 3.83 11.38"}, "run_times": ["relaxations with the learned potential PET-MAD, which propose the guest's sites, 4 runs (81 to 141 atoms): 136 to 435 s each on 16 vCPUs (AMD EPYC).", "r²SCAN relaxation, 22 runs (81 to 142 atoms): 67 to 569 s each on 8 vCPUs (AMD EPYC, Intel Xeon).", "r²SCAN single point, with a search for lower electronic states, in the DFT code, 5 runs (81 to 82 atoms): 309 to 489 s each on 8 vCPUs (AMD EPYC).", "PBEsol stresses of the perfect crystal, for its lattice, in the DFT code (3 atoms): 20 s on 16 vCPUs (AMD EPYC).", "PBEsol single point, with a search for lower electronic states, in the DFT code, 4 runs (81 to 82 atoms): 178 to 201 s each on 8 vCPUs (AMD EPYC, Intel Xeon).", "RPBE stresses of the perfect crystal, for its lattice, in the DFT code (3 atoms): 19 s on 16 vCPUs (AMD EPYC).", "RPBE single point, with a search for lower electronic states, in the DFT code, 4 runs (81 to 82 atoms): 123 to 208 s each on 8 vCPUs (AMD EPYC).", "r²SCAN single point, with a search for lower electronic states, in the DFT code, 7 runs (141 to 142 atoms): 650 to 1,176 s each on 16 vCPUs (AMD EPYC).", "PBEsol single point, with a search for lower electronic states, in the DFT code, 3 runs (141 to 142 atoms): 20 to 33 s each on one H200.", "RPBE single point, with a search for lower electronic states, in the DFT code, 3 runs (141 to 142 atoms): 21 to 33 s each on one H200.", "r²SCAN relaxation (141 atoms): 34 s on one H200.", "r²SCAN relaxation, 7 runs (141 to 142 atoms): 733 to 4,184 s each on 16 vCPUs (AMD EPYC, Intel Xeon).", "r²SCAN single point, with a search for lower electronic states, in the DFT code (141 atoms): 35 s on one H200.", "r²SCAN relaxation, 7 runs (141 to 433 atoms): 20 to 45 s each on one H100.", "r²SCAN single point, with a search for lower electronic states, in the DFT code, 3 runs (142 to 433 atoms): 44 to 118 s each on one H100.", "r²SCAN single point, with a search for lower electronic states, in the DFT code, 2 runs (142 atoms): 388 to 1,047 s each on 32 vCPUs (AMD EPYC, AMD EPYC 9755).", "PBEsol single point, with a search for lower electronic states, in the DFT code, 5 runs (142 to 433 atoms): 28 to 38 s each on one H100.", "RPBE single point, with a search for lower electronic states, in the DFT code, 5 runs (142 to 433 atoms): 31 to 41 s each on one H100.", "rev-vdW-DF2 stresses of the perfect crystal, for its lattice, in the DFT code (3 atoms): 36 s on 16 vCPUs (Intel Xeon).", "rev-vdW-DF2 single point, with a search for lower electronic states, in the DFT code, 2 runs (81 to 82 atoms): 142 to 218 s each on 8 vCPUs (AMD EPYC, Intel Xeon).", "rev-vdW-DF2 single point, with a search for lower electronic states, in the DFT code, 2 runs (432 to 433 atoms): 28 to 55 s each on one H100."]}